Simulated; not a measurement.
{"formula": "Sc4Ni2CuZn", "space_group": "R-3m", "property": "optical response and colour of a metal", "method": {"name": "r²SCAN", "program": "dft", "known_error": "In our tests on 21 metals, its reflectance near 633 nm missed the measured one by 4 percentage points in the median, but by 19 to 28 in copper, TiN and AuAl₂, and in an earlier test by 38 in VN."}, "notes": ["The spectrum is that of independent particles, without local fields or spin–orbit coupling. The free electrons' damping isn't calculated, but taken as 0.1 eV. The transitions between bands are smeared by 0.1 eV, and their lifetimes, which would smooth peaks and dips, are left out.", "A reflectance is a flat surface's at normal incidence, and the colour is that of its mirror reflection in daylight. They and ε are means over polarisations. The film is free-standing and has that mean ε, and the sunlight is AM1.5G. The sphere is far smaller than the wavelength, and a value for a range is a mean over photon energy. The dip is the lowest clear local minimum from 390 to 750 nm, and its place is only rough.", "The lowest plasmon is taken as the first energy at which ε₁ rises through zero with an ε₂ under 2, or under 5 if that zero is sharp. The strongest peak of energy loss can lie far higher. Over 8 eV ε₁ often grazes zero, so the plasmon can be many eV wide, and another zero could have counted. Its energy hasn't been tested against measurement."], "structure": {"cell": {"a": 4.543, "c": 22.278}, "sites": [["Sc", "6c", 0, 0, 0.1229], ["Sc", "6c", 0, 0, 0.3731], ["Ni", "6c", 0, 0, 0.2477], ["Cu", "3a", 0, 0, 0], ["Zn", "3b", 0, 0, 0.5]], "relaxed_in": "r²SCAN", "starting_structure": "a calculated one from the Alexandria database"}, "values": {"unscreened_plasma_energy_of_free_electrons_eV": 4.57, "polarisation_of_plasmon_and_onset": "none, as they are those of the mean ε", "lowest_plasmon_eV": 13.56, "interband_onset_eV": null, "reflectance_percent": {"450 nm": 40, "550 nm": 36, "633 nm": 33, "650 nm": 34}, "permittivity_at_633_nm": {"ε1": 1.3, "ε2": 7.0}, "dip_in_reflectance": {"wavelength_nm": 610, "reflectance_percent": 32}, "interband_ε2": {"0.5 eV": 92, "0.75 eV": 23, "1 eV": 10, "1.25 eV": 5.3, "1.5 eV": 4.8, "2 eV": 6.9, "3 eV": 9.5, "5 eV": 6.9}, "colour_CIELAB": {"L*": 66, "a*": -3, "b*": -6, "C*": 7}, "sunlight_absorbed_by_an_opaque_piece_percent": 41, "daylight_through_a_10_nm_film_percent": 43, "width_of_hyperbolic_range_eV": 0.0, "absorption_of_a_small_sphere_in_water_um2_per_um3": {"400 to 700 nm": 20, "700 to 1350 nm": 12}, "mean_interband_ε2_from_800_to_2500_nm": 18}, "ground_state": {"method": "r²SCAN", "program": "dft", "energy_above_hull_meV_per_atom": 16, "magnetic_order": "none"}, "notes_on_the_results": {"notes": ["The free electrons' plasma energy is 4.57 eV (4.6 across c and 4.5 along c). The mean ε₁ first rises through zero at 1.87 eV, but with an ε₂ of 6.6 that is too damped to count as a plasmon. The lowest zero that is sharp, or has little loss, is the plasmon at 13.56 eV.", "Up to 8 eV, the mean ε₂ of the transitions between bands has local peaks of 12 at 2.6 eV, 14 at 4.0 eV and 8.6 at 5.3 eV. It is already over 1 at 0.3 eV, the lowest energy that is looked at, so no onset is given. A clear window, in which it stays under 1 just above the plasmon, is looked for only where the plasmon lies under 5 eV.", "Between 0.5 and 5 eV, a small sphere of it in water absorbs with its most prominent peak at 4.81 eV, where its cross-section for each volume is 76 μm² per μm³ and ε is −1.8 + 6.3i. The sphere's plasmon needs ε₁ near −3.5 and a small ε₂."]}, "run_times": {"this_property": ["r²SCAN single point with independent-particle optics (8 atoms, 500 k-points, 127 bands, k·p interpolation between the k-points): 79 s on 4 vCPUs (AMD EPYC)."]}}